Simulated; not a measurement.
{"formula": "Cu3VSe4", "space_group": "P-43m", "property": "core-level shift in X-ray photoemission", "of": {"line": "Se 3d", "reference": "2H-NbSe₂, in space group 194"}, "method": {"name": "r²SCAN without spin–orbit coupling, with a core electron taken out of one atom in a supercell of 32 atoms, and the valence electrons relaxed (ΔSCF). Our own script subtracts the reference crystal's result", "program": "VASP 6.6.1, with our DFT code and pydefect 0.10.1 for a charged supercell's images", "known_error": "In our tests on 31 lines of mostly covalent crystals with a gap and no oxygen or halogen, it missed the measured shifts by 0.3 eV on average, usually too high, and by about 0.9 in diamond, AlN and ZnS, while in ionic oxides most shifts were about 1 eV too high."}, "notes": ["The hole leaves the supercell charged. The screening part includes a correction of +0.30 eV for its periodic images, with the electrons' permittivity of 7.7 that our DFT code gives in r²SCAN.", "Counted from the valence band's top, as the known error's measurements of such crystals are too, a shift tells as much of that top as of the atom's charge. Counted from the Fermi level, as most spectra are, the line would lie higher by up to that top's real distance from the conduction band. The top is r²SCAN's, whose error differs between kinds of state, so a small shift between two crystals with unlike tops may be the functional's.", "A positive shift is a higher binding energy than the reference's. The initial-state part is from the level's depth in the ground state, and the screening part is positive where the hole is screened less well than in the reference. Satellites, vibrations and surfaces are left out.", "The level's depth is from the crystal's own cell, and the screening part from two runs of the supercell with the same settings, with the hole and without. There the hole's atom is a species of its own, and the others may have softer PAW files.", "The reference was calculated at its measured structure.", "The remaining notes are on the crystal's structure and ground state.", "r²SCAN puts Cu's and Ag's filled d levels too high, so such a compound's gap is typically 0.6 to 1.1 eV too narrow, and can close."], "structure": {"cell": {"a": 5.582}, "sites": [["Cu", "3c", 0, 0.5, 0.5], ["V", "1b", 0.5, 0.5, 0.5], ["Se", "4e", 0.2573, 0.2573, 0.2573]], "relaxed_in": "r²SCAN", "starting_structure": "a calculated one from the Materials Project"}, "values": {"binding_energy_from_the_valence_band_top_eV": 54.02, "binding_energy_shift_eV": 0.92, "initial_state_part_eV": 0.44, "screening_part_eV": 0.49, "counted_from": "the valence band's top", "reference_counted_from": "the Fermi level"}, "ground_state": {"method": "r²SCAN", "program": "our DFT code", "energy_above_hull_meV_per_atom": 0, "magnetic_order": "none"}, "run_times": {"this_property": ["Our DFT code, r²SCAN DFPT permittivity and Born charges with their ground state (8 atoms, 256 k-points, further k-points of its own for the field's response): 13 s on 16 vCPUs (AMD EPYC).", "pydefect, image-charge correction: 2 s on 4 vCPUs (AMD EPYC).", "Its runs, timed or not, include those on its reference."]}}